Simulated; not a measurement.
{"property": "binding energies and charge levels of a defect pair", "host": "β-Ga₂O₃", "formula": "Ga2O3", "space_group": "C2/m", "defect": "In on a site of Ga next to an interstitial Li", "symbol": "In_Ga–Li_i", "method": "The defects' values and the gaps are calculated by DFT, and not measured. The main ones are the hybrid HSE06's, with PBE0's and r²SCAN's beside them where those were obtained. The program is the DFT code, a plane-wave PAW code, at 420 eV, with one mean-value k-point in each supercell. In every functional the cell is held at r²SCAN's lattice, and the host's sites and the distances between them are r²SCAN's. At each charge r²SCAN relaxed many starts in the small cell (sites, bonds made or broken, spins and random moves), and the best of those in the main cell. HSE06 then relaxed the best few at the charges that might be stable, with further starts where a carrier might settle on one atom. PBE0, whose gap is wider, relaxed HSE06's lowest states again. Charged cells have Kumagai and Oba's correction (Phys. Rev. B 89, 195205), by our own code, with the static permittivity. Band edges are the perfect crystal's in the same functional, a hybrid's from a coarse mesh plus r²SCAN's change to a fine one, and they aren't shifted to the measured gap. As a check of the size, r²SCAN's lowest structures were relaxed again in the large cell. There is no spin–orbit coupling, dispersion term or vibrational energy. Each run's spin is collinear and fixed. Open shells with no net spin were tried only on dangling bonds in a covalent crystal, or where some moments had turned over by themselves. Holes on separate anions were mostly tried only with parallel spins, so their net spin is undecided.", "known_error": "Against 60 measured levels of pairs, most of them in Si and none a deep one in an oxide, this method's HSE06 missed by 0.09 eV on average and by at most 0.42, so close levels or spins may be in the wrong order, and 14 of the 60 came out metastable or at or beyond a band's edge. Against 18 measured binding energies HSE06 missed by 0.21 eV on average and by at most 0.74, nearly always binding too strongly. Other functionals' values weren't checked against measurements. Levels in wide-gap oxides and nitrides are probably less sure, since they move with the share of exact exchange. The large cell moved about 95% of r²SCAN's levels and bindings by 0.09 eV or less, though it tends to move a layered host's further. Searching 61 defects again, with three times the random moves, found a lower state in HSE06 for 5 of them, by 0.2 to 0.5 eV, and at 7 of 183 stable charges.", "definitions": "The two parts are nearest neighbours of their kinds of site, and an interstitial lies beside its partner or on an atom beside it. A binding energy is the separate parts' energy less the pair's, so it's positive where they attract. At a fixed charge the parts share it in the cheapest way that their counted states allow, which may leave a hole (h⁺) or an electron (e⁻) to the crystal. At a given Fermi level each has its own stable charge, and electrons come and go at that level. A neutral defect is the lowest of its neutral state and its charged ones with their carriers given to the crystal, at the band's edge or self-trapped. Each charge has the lowest sites, shape and spin that were found for it, so a level may join states on unlike sites. Levels are thermodynamic. Stable charges, structures and unlabelled values are HSE06's. A level at or just beyond an edge is of a localised state, and may lie inside the real gap, above all where HSE06's is too narrow. Another functional's values are for the same charges, from its own valence band, and may lie outside its own gap. They're left out where no such state was obtained in it, or its lowest isn't counted. A state isn't counted if a carrier has over 30% of its weight spread on the far half of the atoms, so shallow, hydrogen-like levels are missing, and such a donor or acceptor shows as charged across the gap. Nor is one in which the host breaks down at an extreme charge, by joining its anions with more holes than the parts bring or by further atoms leaving their sites, though most that have a milder charge's shape do count, as do most pairs with v_O at +2. Such states weren't searched in full. A state's energy is its cell's less the perfect cell's, with its electrons exchanged at the valence band's top and no reservoir for its atoms. Its nearest atoms are in Å from its middle. An atom's moment is the spin in its share of the cell, which can be a neighbour's dangling bond's. A small v is a vacancy.", "band_gap_eV": {"HSE06": 4.18, "PBE0": 4.9, "r2SCAN": 3.03}, "binding_energies": {"at_fixed_charge": [{"reaction": "In_Ga(0) + Li_i(+1) → In_Ga–Li_i(+1)", "binding_eV": {"HSE06": 0.1, "PBE0": 0.1, "r2SCAN": 0.09, "r2SCAN_in_the_large_cell": 0.11}}], "by_fermi_level_in_HSE06": [{"fermi_level": "the host's own trapped hole's", "reaction": "In_Ga(0) + Li_i(+1) → In_Ga–Li_i(+1)", "binding_eV": {"HSE06": 0.1}}, {"fermi_level": "mid-gap", "reaction": "In_Ga(0) + Li_i(+1) → In_Ga–Li_i(+1)", "binding_eV": {"HSE06": 0.1}}, {"fermi_level": "the conduction band's bottom", "reaction": "In_Ga(0) + Li_i(+1) → In_Ga–Li_i(+1)", "binding_eV": {"HSE06": 0.1}}], "between_neutral_defects_in_HSE06": {"binding_eV": {"HSE06": 0.1}, "with_their_carriers_in_the_crystal": ["In_Ga–Li_i(+1)", "Li_i(+1)"]}}, "stable_charges_in_HSE06": [1], "charge_transition_levels": [], "parts_alone": {"In_Ga": {"stable_charges_in_HSE06": [0], "charge_transition_levels": []}, "Li_i": {"stable_charges_in_HSE06": [1], "charge_transition_levels": []}}, "states": [{"method": "HSE06", "charge": 1, "stable_for_fermi_levels_eV": [0.0, 4.18], "net_spin_μB": 0, "structure": "One Li lies between the sites, with 4 O at 1.73 to 2.28 Å and 3 Ga at 2.33 to 2.56 Å. One In lies on a 6-fold site of Ga, with 6 O at 2.07 to 2.21 Å. Those two atoms are 3.76 Å apart.", "energy_eV": {"HSE06": -2025.832}, "of_which_Kumagai_Oba_correction_eV": 0.245, "nearest_atoms": ["Li -0.68 -1.57 0.78", "In 0.68 1.57 -0.78", "O -2.26 -1.47 1.48", "O 0.36 -0.14 0.43", "O 0.41 -2.97 0.37", "O 2.72 1.57 -0.44", "O 0.27 3.23 0.40", "O -1.32 1.55 -1.55", "O 0.81 3.18 -2.28", "O 0.84 -0.05 -2.28", "O -1.25 -1.49 -1.42", "Ga 0.86 -1.51 -0.96", "Ga -2.78 -1.47 -0.33", "Ga 0.90 -3.03 2.17", "Ga 0.89 0.06 2.20"], "next_state_found": {"method": "HSE06", "higher_by_eV": {"HSE06": 0.08}, "net_spin_μB": 0, "structure": "One In lies on a 6-fold site of Ga, with 6 O at 2.07 to 2.18 Å. One Li lies between the sites, with 4 O at 1.73 to 2.20 Å and 2 Ga at 2.28 to 2.38 Å. Those two atoms are 3.14 Å apart."}}], "search": {"charges_tried": [-1, 0, 1], "r2SCAN_relaxations_in_the_small_cell": 247, "r2SCAN_relaxations_in_the_main_cell": 13, "HSE06_relaxations": 4}, "host_crystal": {"lattice": "relaxed in r²SCAN", "primitive_cell_Å": ["0.0000 3.0389 0.0000", "-1.3883 0.0000 5.6397", "6.1273 -1.5195 0.0024"], "atoms_Å": ["Ga 0.7000 0.0000 1.6630", "Ga 4.0390 1.5195 3.9792", "Ga 3.9246 0.0000 1.0480", "Ga 0.8144 1.5195 4.5941", "O 1.1667 0.0000 3.4363", "O 3.5723 1.5195 2.2059", "O 2.0360 0.0000 0.3591", "O 2.7030 1.5195 5.2830", "O 5.0319 0.0000 4.2674", "O -0.2929 1.5195 1.3748"], "static_permittivity_in_r2SCAN_xx_yy_zz": [10.2, 10.4, 12.2], "supercells": {"small": {"atoms": 80, "nearest_image_Å": 9.5}, "main": {"atoms": 170, "nearest_image_Å": 12.6, "matrix": [[-2, -2, -1], [-4, 1, 0], [1, -1, -2]], "k_point": [0.23, -0.188, -0.083]}, "large": {"atoms": 340, "nearest_image_Å": 16.3}}}, "notes_on_the_results": {"notes_with_values_in_HSE06_unless_they_name_another_method": ["In HSE06 the host traps a hole by itself, 0.24 eV from the band's edge, so a further one that a defect holds no more than 0.05 eV deeper isn't counted."]}, "run_times": ["search of many r²SCAN relaxations, four at a time, in the small cell, 6 runs (80 to 81 atoms): 779 to 1,708 s each on 16 vCPUs (AMD EPYC).", "r²SCAN relaxation, in the main cell, 14 runs: 52 to 326 s each on 8 vCPUs (AMD EPYC).", "HSE06 band edges, in the primitive cell (10 atoms): 16 s on 32 vCPUs (AMD EPYC).", "r²SCAN band edges, in the primitive cell, 2 runs (10 atoms): 4 to 44 s each on 32 vCPUs (AMD EPYC).", "HSE06 relaxation, in the main cell, 5 runs: 7 s each on one H100.", "r²SCAN relaxation, in the large cell: 58 s on 32 vCPUs (AMD EPYC).", "r²SCAN relaxation, in the large cell: 6 s on one H100.", "PBE0 relaxation, in the main cell, 2 runs: 6 to 7 s each on one H100.", "PBE0 band edges, in the primitive cell (10 atoms): 13 s on 32 vCPUs (AMD EPYC)."]}